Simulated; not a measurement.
{"formula": "Fe3Ir", "space_group": "P6_3/mmc", "property": "electric field gradients and quadrupole couplings", "method": {"name": "r²SCAN", "program": "dft", "known_error": "These runs use the DFT code's usual PAW data, as the ground state did."}, "notes": ["The gradients are for atoms at rest. Vzz is the tensor's principal value of largest size. A coupling is the size of eQVzz/h, for the isotope's tabulated quadrupole moment Q (Stone, IAEA, INDC(NDS)-0833, 2021).", "Spin–orbit coupling is left out, which can move the gradients at and beside Ir. In our tests it moved some heavy elements' by next to nothing, and Bi's in Bi₂Se₃ by over half.", "The remaining notes are on the crystal's structure and ground state.", "r²SCAN puts the magnetic metals Cr, Fe and Co too low in energy beside many of their compounds, so one that has been made can seem unstable, most of all where that element is among its competing phases.", "r²SCAN can give a metal moments that are too large, or that the real one lacks, and can choose the wrong order."], "caution": "Some of these results are doubtful; see the notes after them.", "values": {"sites": {"Fe": {"Vzz_1e21_V_per_m2": -1.75, "asymmetry": 0.88}, "Ir": {"Vzz_1e21_V_per_m2": -4.36, "asymmetry": 0.79, "Vzz_axis": "along c", "isotope": "191Ir", "quadrupole_coupling_size_MHz": 86.1, "highest_NQR_line_MHz": 47.3}}}, "structure": {"cell": {"a": 5.188, "c": 4.31}, "sites": [["Fe", "6h", 0.8323, 0.6646, 0.25], ["Ir", "2c", "1/3", "2/3", 0.25]], "relaxed_in": "r²SCAN", "starting_structure": "a calculated one from the Open Quantum Materials Database"}, "ground_state": {"method": "r²SCAN", "program": "dft", "energy_above_hull_meV_per_atom": 167, "magnetic_order": "antiferromagnetic"}, "notes_on_the_results": {"notes": ["By Löwdin's projections in the DFT code, Ir's d orbitals hold 8.11 electrons, and dxy + dx²−y² − (dxz + dyz)/2 − dz² is −0.01, with z along the axis of Vzz. These counts move charge from anions to cations, so they compare only between sites with like neighbours, and to about 0.03 electron. A positive imbalance makes Vzz more positive, but uneven p orbitals, which aren't counted, often outweigh it.", "The gradient at Ir is less sure than the known error says.", "At Fe, a coarser mesh of k-points may change the gradient by up to a quarter, or by 0.04 × 10²¹ V/m² where it is small.", "The gradients are those of the magnetic state, whose order, uneven filling of the orbitals or slight distortion can give a site a gradient or an asymmetry that the structure's symmetry forbids. Where it makes a site's atoms differ, the largest is given. Vzz runs from −1.75 to −0.20 at Fe. An NQR line leaves out the hyperfine field of that order, which would split it.", "Where the asymmetry is near 1, Vzz's sign and axis say little.", "The remaining notes are on the crystal's structure and ground state.", "The crystal lies 167 meV per atom above another structure of this formula, one built by analogy with a form of Fe₃Co, in space group P4/mmm.", "In its magnetic order, a distortion strains the crystal by up to 2.3% and shifts atoms by up to 0.05 Å, which is averaged out in the structure that is given."]}, "run_times": {"this_property": ["r²SCAN single point with electric field gradients (16 atoms, 900 k-points, spin-polarised): 66 s on 16 vCPUs (Intel Xeon).", "r²SCAN single point with electric field gradients on a coarser k-mesh as a check (16 atoms, 448 k-points, spin-polarised): 66 s on 16 vCPUs (Intel Xeon).", "r²SCAN single point (16 atoms, 448 k-points, spin-polarised): 30 s on 16 vCPUs (AMD EPYC).", "Together these used 43 vCPU-minutes."]}}